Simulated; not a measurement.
{"step": "Al(CH3CH(CH2)CH3)Br* → Al(CH3CH(CH2)CH3)* + Br*", "abbreviations": {"CH3CH(CH2)CH3": "isobutyl, C4H9"}, "face": "Al₃Sc(111)", "about": "Part of a network of reactions for the thermal atomic layer deposition of Al3Sc on itself. The slab was cut from the crystal at rev-vdW-DF2's lattice (a = 4.094 Å), and is 7.3 Å thick, with its lowest 50% of atoms held and Al and Sc outermost. In rev-vdW-DF2 it had the lowest surface energy of 9 endings of 5 low-index faces that aren't polar, each in its smallest cell, at chemical potentials midway between those of the film's equilibria with its two neighbouring solids. In rev-vdW-DF2's tests of this slab with Cl, CO and an adatom, a finer k-mesh than the energies' moved an energy of adsorption by up to 0.03 eV (2.3%), a wider cell (where the site was the same) by 0.04 eV (2.8%), and more held layers by 0.11 eV (7.6%), where the percentages are of those energies' mean size.", "method": "Plane-wave PAW DFT in our DFT code. rev-vdW-DF2 made the structures and vibrations, from starts that learned potentials proposed, and r²SCAN+rVV10, optB88-vdW and RPBE are single points on those structures. optB88-vdW is close kin to rev-vdW-DF2, so their agreement shows little, and RPBE has no dispersion, so it binds large fragments too weakly. A star marks what is adsorbed. Each fragment is alone in its cell on a clean face, where a film that grows is crowded and rough. Energies are electronic, with no zero-point energy unless they say so. The slab is Al48Sc16, with its lowest 32 atoms held, in a cell of 1.16 nm² by 27.5 Å, with a dipole correction. Its k-mesh is 2×2 shifted for structures and 3×3 shifted for energies, which are extrapolated from a Gaussian smearing of 0.2 eV. Each energy had a search for lower electronic states. rev-vdW-DF2's also tested for a magnet, and the other methods have spin only where it found one. Wavenumbers are with the slab held still, so by the reduced mass the stretch of a bond to one of its atoms is too low, by up to about half where that atom is much the lighter. Reactants and products are each at their lowest found, and apart, from runs that aren't among those timed here. Atoms count as bonded within 1.22 times the sum of their covalent radii plus 0.1 Å, and hollows of different stacking aren't told apart.", "search": "The learned potential PET-MAD began 18 scans and 40 guesses with the bonds half made, and refined the lowest, which it also tried at 24 other places. Another learned potential climbed from 32 copies of the lowest tops. DFT tried 4 of the lowest paths, and a lower one may exist. Moves between sites and conformers are taken to be faster than the step. One calculator jumped between all these structures, which is the likely cause of any warning on its trajectory's energy.", "known_errors": ["Against 15 barriers of small molecules on Ru, Rh, Ir and NiAl, derived from measurements (three are those of functionals that match molecular beams, one of them RPBE), the mean absolute error was 0.41 eV (46% of the mean size) in rev-vdW-DF2, 0.50 (55%) in r²SCAN+rVV10, 0.35 (39%) in optB88-vdW and 0.16 (18%) in RPBE. On average rev-vdW-DF2 put the 7 from the gas 0.56 eV (77%) too low, the 5 splittings on the surface 0.29 eV (31%) too low and the 3 recombinations 0.28 eV (22%) too high. In rev-vdW-DF2, 29 differences between them of over 0.2 eV (0.87 on average) were 58% off, and 86% had the right sign. So rev-vdW-DF2 missed our pass mark (0.2 eV and 25%, with differences under 50% off and 85% right in sign). RPBE met it. Trends between faces are barely tested. No measured case had a halogen, a precursor or a large ligand, or was on Mo or a silicide.", "In all 26 whole reactions that were checked against tabulated enthalpies (of metal halides, carbonyls and RuO₄), all four methods put the way from the gaseous precursor to the film too far uphill, by a mean 1.6 to 1.9 eV a molecule (47% to 57% of the mean size). Their spread doesn't show this error, and how it's shared among the steps is unknown.", "A random 162 steps were searched again on PET-MAD alone, about three times as hard and from another seed. In rev-vdW-DF2 its top was over 0.1 eV lower (about 14% of a typical barrier) in 24, and that much higher in 11. Only 10 of the lower ones were converged saddles that lead to the products, and those were at most 0.5 eV lower.", "As a test of the program alone, VASP made r²SCAN+rVV10 single points on the same structures for 1099 steps of smaller fragments without spin. Its barriers differed from our DFT code's by a mean 0.004 eV (0.6% of their mean size), and by at most 0.03."], "outcome": "The top is a saddle that was converged on DFT's forces, with a negative curvature along its mode. DFT relaxations from its two sides gave the structures before and after it. Those could stop at 0.05 eV/Å, so either may be a shelf and no true minimum.", "top_above_the_reactants_eV": {"rev-vdW-DF2": 0.11, "r²SCAN+rVV10": 0.1, "optB88-vdW": 0.11, "RPBE": 0.1, "range": "0.01 eV, 10% of their mean size (0.01 eV without RPBE)"}, "reaction_energy_eV": {"rev-vdW-DF2": -0.02, "r²SCAN+rVV10": -0.06, "optB88-vdW": 0.0, "RPBE": -0.06, "range": "0.06 eV, of values near zero (0.06 eV without RPBE)", "signs": "too near zero to tell"}, "rates": {"about": "By transition-state theory, at kT/h over the highest in free energy of the top and the two sides, with no tunnelling, diffusion or count of equivalent paths. Where two fragments meet, a constant is per site, and is to be multiplied by both coverages. The adsorbate's atoms vibrate harmonically on a rigid slab, with imaginary modes and those under 50 cm⁻¹ raised to that, which understates the entropy of what is loosely bound.", "°C": [200, 300, 400], "forward": {"rev-vdW-DF2_zero_point_change_to_the_top_eV": -0.01, "rev-vdW-DF2_prefactor_over_the_top_at_300_°C_per_s": "3.1e+12", "log10_rate_constant_per_s": {"rev-vdW-DF2": [11.4, 11.6, 11.7], "r²SCAN+rVV10": [11.5, 11.7, 11.8], "optB88-vdW": [11.5, 11.7, 11.8], "RPBE": [11.5, 11.7, 11.8], "range": [0.1, 0.1, 0.1], "range_without_RPBE": [0.1, 0.1, 0.1]}}, "backward": {"rev-vdW-DF2_zero_point_change_to_the_top_eV": -0.01, "rev-vdW-DF2_prefactor_over_the_top_at_300_°C_per_s": "1.9e+12", "log10_rate_constant_per_s": {"rev-vdW-DF2": [10.9, 11.2, 11.3], "r²SCAN+rVV10": [10.6, 10.9, 11.1], "optB88-vdW": [11.2, 11.4, 11.5], "RPBE": [10.6, 10.9, 11.1], "range": [0.6, 0.5, 0.4], "range_without_RPBE": [0.6, 0.5, 0.4]}}}, "in_rev-vdW-DF2": {"apart": {"Al(CH3CH(CH2)CH3)Br*": "Al to 2 Al and 1 Sc; Br to 1 Sc", "Al(CH3CH(CH2)CH3)*": "Al to 3 Al", "Br*": "Br to 2 Al and 1 Sc"}, "along_the_path": {"before": {"eV_against_the_top_on_the_structures_mesh": -0.15, "parting_Al1–Br2_Å": 2.47, "bonded": "Al to 2 Al and 1 Sc; Br to 1 Sc"}, "top": {"eV_against_the_top_on_the_structures_mesh": 0.0, "parting_Al1–Br2_Å": 3.26, "bonded": "Al to 3 Al and 1 Sc; Br to 1 Sc"}, "after": {"eV_against_the_top_on_the_structures_mesh": -0.13, "parting_Al1–Br2_Å": 4.39, "bonded": "Al to 3 Al; Br to 2 Al and 1 Sc"}}, "at_the_top": {"bonds_to_the_slab_Å": {"Al1–Al(s)": [2.57, 2.6, 2.76], "Al1–Sc(s)": [3.42], "Br2–Sc(s)": [2.55]}, "own_bonds_Å": {"Al1–C3": 1.99, "C3–C6": 1.54, "C6–C8": 1.53, "C6–C12": 1.53}, "bader_charge_e": "not given, as its basins were doubtful", "work_function_eV": {"clean": 4.43, "with_it": 4.4}, "d_band_centre_of_the_bonded_atoms_when_clean_eV": 1.95, "largest_move_of_a_slab_atom_Å": 0.35, "wavenumbers_cm-1": "34i 25 44 56 66 71 100 124 157 193 218 244 269 342 371 478 582 649 780 910 933 939 989 1003 1135 1168 1176 1276 1304 1313 1361 1386 1411 1423 1437 1446 2783 2877 2915 2916 2966 2971 2983 3011 3014", "structure_Å": "Al1 0.00 0.00 1.75; Br2 2.77 -1.44 2.69; C3 -0.70 0.07 3.61; H4 -1.27 1.01 3.68; H5 0.17 0.17 4.29; C6 -1.58 -1.11 4.06; H7 -1.96 -0.87 5.07; C8 -2.82 -1.31 3.17; H9 -3.53 -2.02 3.62; H10 -2.49 -1.77 2.21; H11 -3.34 -0.36 2.97; C12 -0.78 -2.42 4.16; H13 -1.41 -3.24 4.52; H14 0.07 -2.31 4.84; H15 -0.39 -2.70 3.17; Sc(s) 2.66 -1.44 0.15; Al(s) -0.21 -1.64 -0.22; Al(s) -1.72 1.10 -0.11; Al(s) 1.36 1.16 -0.13"}}, "run_times": ["a search for a fragment's poses with the learned potential PET-MAD (79 atoms): 626 s on 16 vCPUs (Intel Xeon).", "a search for a step's saddles with the learned potential PET-MAD (79 atoms): 1,333 s on 16 vCPUs (Intel Xeon).", "rev-vdW-DF2 search for a saddle and its ends in our DFT code, with the learned potential PET-MAD choosing the steps, 2 runs (79 atoms): 398 to 429 s each on 16 vCPUs (AMD EPYC, Intel Xeon).", "rev-vdW-DF2 relaxation of a slab in our DFT code (64 atoms): 17 s on 16 vCPUs (AMD EPYC).", "rev-vdW-DF2 single point on a slab in our DFT code, with a search for lower electronic states, 3 runs (64 to 79 atoms): 16 to 194 s each on 16 vCPUs (AMD EPYC).", "r²SCAN+rVV10 single point on a slab in our DFT code, with a search for lower electronic states, 2 runs (64 to 79 atoms): 87 to 264 s each on 16 vCPUs (AMD EPYC, Intel Xeon).", "optB88-vdW single point on a slab in our DFT code, with a search for lower electronic states, 2 runs (64 to 79 atoms): 23 to 28 s each on 16 vCPUs (AMD EPYC).", "RPBE single point on a slab in our DFT code, with a search for lower electronic states, 2 runs (64 to 79 atoms): 19 to 94 s each on 16 vCPUs (AMD EPYC, Intel Xeon).", "searches for saddles and their ends with a learned potential, and not DFT (79 atoms): 23 s on one shared H100.", "rev-vdW-DF2 force constants of an adsorbate by finite differences in our DFT code, 3 runs (79 atoms): 367 to 413 s each on 16 vCPUs (AMD EPYC, Intel Xeon)."]}